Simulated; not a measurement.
{"formula": "NaHoP2O7", "space_group": "P2_1/c", "property": "effective masses", "method": {"name": "r²SCAN without spin–orbit coupling or phonons, as the bare bands' conductivity masses, averaged over each edge's carriers at 300 K", "program": "Our DFT code and BoltzTraP2 26.3.1"}, "notes": ["A carrier's mass is the harmonic mean over directions.", "The distance to the next band is the least at one k-point, among the states within 0.1 eV of the edge.", "Real 4f levels, which are left out, can lie within the gap, and then take the place of a band edge.", "Values are capped at 50 mₑ. A heavier mass is only rough, and the interpolation's noise can make it far too light.", "Coordinates of k are in the reciprocal axes of the conventional cell.", "The remaining notes are on the crystal's structure and ground state.", "Ho is calculated as trivalent, with its 4f electrons held in the core, so their moment and levels are left out. Its PAW file is pslibrary's, regenerated with an added f projector that was set by agreement with VASP.", "The gap in r²SCAN is usually too narrow, but the 4f levels that are left out, above all Pr's and Tb's, can really lie inside a wide gap, and make the real one narrower still."], "caution": "Some of these results are doubtful; see the notes after them.", "values": {"electron_mass_mₑ": 0.54, "electron_masses_by_direction_mₑ": {"at 9° from c": 0.51, "along b": 0.53, "at 9° from the normal to the bc plane": 0.57}, "electron_density_of_states_mass_mₑ": 0.53, "effective_density_of_conduction_states_at_300_K_per_cm3": 9.7e+18, "conduction_bottom_at": "Γ", "distance_to_the_next_conduction_band_eV": 0.74, "hole_mass_mₑ": 11, "hole_masses_by_direction_mₑ": {"along b": 4.7, "at 20° from the normal to the bc plane": 23, "at 5° from [10−1]": "over 50"}, "hole_density_of_states_mass_mₑ": 12, "effective_density_of_valence_states_at_300_K_per_cm3": 1.1e+21, "valence_top_at": "near k = (0.08, 0, −0.38)", "distance_to_the_next_valence_band_eV": 0.0}, "structure": {"cell": {"a": 8.632, "b": 5.366, "c": 13.977, "beta": 110.16}, "sites": [["Na", "4e", 0.0546, 0.2215, 0.3345], ["Ho", "4e", 0.2475, 0.2342, 0.6472], ["P", "4e", 0.189, 0.7153, 0.4775], ["P", "4e", 0.3132, 0.7444, 0.3122], ["O", "4e", 0.0295, 0.6981, 0.8968], ["O", "4e", 0.1878, 0.0642, 0.9972], ["O", "4e", 0.215, 0.5067, 0.273], ["O", "4e", 0.2162, 0.5299, 0.7553], ["O", "4e", 0.2367, 0.6348, 0.0747], ["O", "4e", 0.3315, 0.7285, 0.9301], ["O", "4e", 0.487, 0.7324, 0.3116]], "relaxed_in": "r²SCAN", "starting_structure": "a calculated one from the Materials Project"}, "ground_state": {"method": "r²SCAN", "program": "our DFT code", "energy_above_hull_meV_per_atom": 19, "magnetic_order_without_4f_moments": "none"}, "notes_on_the_results": {"notes": ["The valence band comes within 0.02 eV of its top at Γ too.", "Holes, whose edge lies at a point near k = (0.08, 0, −0.38): 4.74 mₑ along b, 22.6 at 20° from the normal to the bc plane and 57 at 5° from [10−1], with a harmonic mean of 11.0. Their band comes within 0.02 eV of that edge at Γ, where the gap counts as direct. Their density-of-states mass, with all bands and valleys, is 12.2 mₑ. At the edge's own wavevector, the next band lies 0.02 eV lower. Among the states within 0.1 eV of the edge, that vertical distance falls to zero."], "on_the_method": {"known_error": "We have no test on bands as narrow as its holes', whose masses depend strongly on the functional, and whose real carriers often hop as small polarons."}}, "run_times": {"this_property": ["Our DFT code, r²SCAN single point with band energies, 7 runs (44 atoms, 18 k-points): from 12 s (bands at 1 k-point) to 1.9 min (bands at 320 k-points) on 16 vCPUs (AMD EPYC), summing to 6.0 min.", "BoltzTraP2, band interpolation and Boltzmann transport (44 atoms, 14 bands, 304 irreducible k-points): 15 s on 4 vCPUs (AMD EPYC).", "Together these used 96 vCPU-minutes."]}}